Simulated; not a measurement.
{"formula": "VCu2Zn3", "space_group": "P4/mmm", "property": "Bader charges", "method": {"name": "r²SCAN, with Bader's analysis of the density", "program": "our DFT code", "known_error": "In our tests on over 100 crystals, our DFT code's and VASP's mean charges of an element differed by 0.01 e in the median, and by about 0.3 e at most, in perchlorates, where our DFT code's match a calculation with all the electrons."}, "notes": ["Sites are numbered by element in the order of the structure's list, and are given only where an element's atoms differ by 0.05 e or more.", "A Bader charge is not an oxidation state: in a salt it's usually smaller, and in an alloy it also counts how the atoms share the space.", "Our own script averages the atoms' charges, and gives any maximum of the density on a bond between two like atoms of a non-metal or metalloid to those atoms.", "Electrons between the atoms, as in an electride, count as an atom's unless the density has a maximum there."], "caution": "The crystal's structure or ground state is in some doubt; see the notes after the results.", "values": {"mean_charges_e": {"V": 0.63, "Cu": -0.16, "Zn": -0.1}, "charges_of_unlike_sites_e": {"Zn1": 0.15, "Zn2": -0.23}, "mean_basin_volumes_Å3": {"V": 12.3, "Cu": 12.6, "Zn": 13.3}}, "structure": {"cell": {"a": 2.675, "c": 10.84}, "sites": [["V", "1a", 0, 0, 0], ["Cu", "2g", 0, 0, 0.3414], ["Zn", "1d", 0.5, 0.5, 0.5], ["Zn", "2h", 0.5, 0.5, 0.181]], "relaxed_in": "r²SCAN", "starting_structure": "a calculated one from the Alexandria database"}, "ground_state": {"method": "r²SCAN", "program": "our DFT code", "energy_above_hull_meV_per_atom": 0, "magnetic_order": "antiferromagnetic"}, "notes_on_the_results": {"notes": ["The remaining notes are on the crystal's structure and ground state.", "Only some starts reach its moments, and DFT often gives such a metal moments that the real one lacks, so this one's may not be real."]}, "run_times": {"this_property": ["Our DFT code, r²SCAN single point with Bader charges (12 atoms, 588 k-points, spin-polarised): 22 s on 16 vCPUs (AMD EPYC)."]}}